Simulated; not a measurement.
{"material": "amorphous La₁O₁.₀₉N₀.₂₇ on GaN", "family": "amorphous insulators on GaN and silicon carbide", "design": {"channel": "GaN", "host": "La", "guest": null, "share": 0.3, "nitrogen": 0.2}, "what": "one cell of amorphous La₁O₁.₀₉N₀.₂₇", "formula": "La39N11O42", "method": "Quenched from the melt with the learned potential PET-MAD, which also gave the vibrations, and relaxed with its cell in r²SCAN (our DFT code). The gap with vibrations is from one snapshot, so its difference from the gap at rest is noisy. A gap is at Γ. It passes over one filled level for every 20 anions, and up to as many empty ones that are spread over fewer than ten atoms. The optical permittivity is from r²SCAN in VASP.", "check_against_measurements": {"summary": "Barriers for holes were compared with 18 photoemission values from three groups, mostly of simple oxides on GaN. A change of insulator within one group's values was 0.63 eV off, against 1.03 eV for predicting no change, but among the metal oxides alone it was hardly better than predicting no change. Barriers for electrons failed the same check (1.6 eV off, no better than no change), and oxynitrides, the interface's own dipole and the other properties are unchecked.", "properties": {"barrier for holes": {"bar": "missed, with an error in a change of 0.63 eV, where 0.5 was allowed and predicting no change gives 1.03", "least_change_taken_as_resolved": "0.65 eV"}}, "failed": {"barrier for electrons": "an error in a change of 1.63 eV, against a bar of 0.50 and 1.60 for predicting no change"}}, "known_limit": "Against 12 measured cases on GaN and SiC, ten of this method's conduction edges were within about 0.8 eV, as often high as low. MgO's was about 3 eV too low, and that of an oxide of Al and Ti 1.5 eV too high. So a change in the barrier for electrons between insulators was no better than predicting none.", "caveats": ["By our own rule, a cell is partly crystallised if its cations' strongest Bragg peak is over half a perfect crystal's. Glassy ones have 0.15 to 0.4 of it, and some lie between.", "The hybrid's gaps of these glasses can miss those of real films by about 2 eV either way. Silica's is 9.9 eV against a measured 8.9 (Afanas'ev and Stesmans, 2000), and MgO's barriers on GaN are 2.3 eV for holes and 0.1 for electrons, against a measured 1.2 and 2.8 (Supardan and colleagues, 2019)."], "quench_ps": 14.1, "partly_crystallised": false, "density_g_cm3": 5.859, "optical_permittivity_zz": 4.668, "gap_ev": {"r2scan": 2.287, "hse06": 3.037, "dielectric_dependent_pbe0": 3.504, "dielectric_dependent_pbe0_with_vibrations": 3.248}, "cations": {"La": {"anions_around": 5.564, "median_bond_angstrom": 2.458}}, "largest_force_left_ev_angstrom": 0.032, "structure_from_learned_potential": {"lattice_angstrom": [[12.017, 0.0, 0.0], [0.0, 12.017, 0.0], [0.0, 0.0, 12.017]], "sites_fractional": [["La", 0.5389, 0.277, 0.9399], ["La", 0.5398, 0.004, 0.1091], ["N", 0.6624, 0.414, 0.5837], ["O", 0.3487, 0.9417, 0.142], ["La", 0.0818, 0.8237, 0.3725], ["O", 0.8873, 0.6455, 0.9931], ["La", 0.1756, 0.3129, 0.4327], ["O", 0.5574, 0.7999, 0.1081], ["La", 0.0446, 0.115, 0.9544], ["La", 0.8338, 0.9122, 0.658], ["O", 0.8047, 0.9642, 0.454], ["N", 0.1728, 0.5083, 0.7551], ["La", 0.1897, 0.0469, 0.203], ["La", 0.6455, 0.0948, 0.4434], ["O", 0.6446, 0.9662, 0.2803], ["N", 0.2557, 0.2443, 0.5988], ["O", 0.5072, 0.9763, 0.5303], ["La", 0.2309, 0.366, 0.9837], ["O", 0.5358, 0.7215, 0.4328], ["N", 0.2619, 0.1681, 0.3338], ["La", 0.9262, 0.6278, 0.1826], ["N", 0.1123, 0.7132, 0.205], ["O", 0.9162, 0.4701, 0.7832], ["N", 0.1518, 0.2358, 0.8483], ["N", 0.8588, 0.4488, 0.2479], ["O", 0.9495, 0.7686, 0.7523], ["N", 0.7101, 0.0933, 0.6447], ["O", 0.2791, 0.8838, 0.4003], ["La", 0.7236, 0.7958, 0.3992], ["O", 0.7262, 0.2835, 0.8813], ["La", 0.4415, 0.8135, 0.2689], ["La", 0.3529, 0.5945, 0.8047], ["La", 0.84, 0.9871, 0.2168], ["La", 0.2135, 0.5455, 0.2135], ["La", 0.2071, 0.569, 0.5655], ["La", 0.4161, 0.271, 0.2576], ["O", 0.3421, 0.4042, 0.1376], ["N", 0.7757, 0.7187, 0.5694], ["O", 0.5208, 0.7766, 0.7212], ["La", 0.4682, 0.3352, 0.5977], ["O", 0.4814, 0.2115, 0.7457], ["La", 0.4655, 0.5507, 0.0694], ["La", 0.5996, 0.7774, 0.9126], ["O", 0.9273, 0.2561, 0.5883], ["O", 0.0068, 0.2689, 0.3573], ["O", 0.2829, 0.4716, 0.3943], ["O", 0.8818, 0.1608, 0.0774], ["O", 0.1297, 0.7655, 0.8906], ["O", 0.0641, 0.4553, 0.0759], ["La", 0.9502, 0.1012, 0.4667], ["La", 0.3322, 0.0688, 0.4835], ["O", 0.4792, 0.2119, 0.4491], ["O", 0.0331, 0.4668, 0.528], ["O", 0.0215, 0.002, 0.3034], ["O", 0.4088, 0.4242, 0.9044], ["O", 0.7797, 0.2132, 0.3552], ["N", 0.5472, 0.2018, 0.13], ["La", 0.8625, 0.3862, 0.4342], ["O", 0.9286, 0.0042, 0.8355], ["La", 0.2418, 0.7862, 0.0421], ["O", 0.0224, 0.9576, 0.5717], ["O", 0.4253, 0.5396, 0.6028], ["La", 0.7643, 0.0778, 0.9182], ["La", 0.0678, 0.345, 0.7048], ["La", 0.4107, 0.8106, 0.5729], ["O", 0.7926, 0.9328, 0.0434], ["La", 0.6933, 0.328, 0.1979], ["O", 0.6546, 0.6024, 0.8389], ["O", 0.4183, 0.7088, 0.9428], ["O", 0.2962, 0.9715, 0.667], ["La", 0.0675, 0.579, 0.9055], ["N", 0.3883, 0.6365, 0.2319], ["La", 0.9817, 0.3044, 0.1716], ["O", 0.0775, 0.7147, 0.54], ["La", 0.5591, 0.0131, 0.7247], ["O", 0.096, 0.9494, 0.0348], ["O", 0.2444, 0.5798, 0.0039], ["O", 0.5659, 0.06, 0.9243], ["O", 0.6288, 0.4368, 0.0416], ["La", 0.1308, 0.8493, 0.6933], ["La", 0.6245, 0.6086, 0.6437], ["La", 0.7753, 0.4882, 0.9228], ["La", 0.9423, 0.8376, 0.9407], ["O", 0.7081, 0.9081, 0.8108], ["La", 0.7602, 0.2792, 0.6875], ["O", 0.1458, 0.209, 0.0976], ["O", 0.5536, 0.414, 0.2865], ["O", 0.8749, 0.7916, 0.2778], ["La", 0.9292, 0.6189, 0.6328], ["La", 0.294, 0.1447, 0.7578], ["O", 0.2719, 0.7211, 0.6688], ["La", 0.4681, 0.5423, 0.3902]]}, "structure_after_r2scan": {"lattice_angstrom": [[12.269, 0.082, -0.091], [0.082, 11.898, 0.067], [-0.091, 0.067, 12.123]], "sites_fractional": [["La", 0.5454, 0.2774, 0.9375], ["La", 0.5397, 0.0063, 0.1094], ["N", 0.655, 0.4137, 0.5966], ["O", 0.3508, 0.9462, 0.1331], ["La", 0.0652, 0.818, 0.369], ["O", 0.8913, 0.6418, 0.9886], ["La", 0.1795, 0.312, 0.4239], ["O", 0.5574, 0.806, 0.1074], ["La", 0.0494, 0.1115, 0.9567], ["La", 0.834, 0.9133, 0.6635], ["O", 0.8035, 0.9675, 0.4604], ["N", 0.1721, 0.5038, 0.7571], ["La", 0.1927, 0.0376, 0.2098], ["La", 0.648, 0.1004, 0.4465], ["O", 0.6482, 0.9752, 0.2814], ["N", 0.2421, 0.2369, 0.5916], ["O", 0.511, 0.9763, 0.5302], ["La", 0.2302, 0.3567, 0.987], ["O", 0.5282, 0.7235, 0.4313], ["N", 0.2692, 0.1669, 0.3289], ["La", 0.9106, 0.6345, 0.1816], ["N", 0.0875, 0.7043, 0.2132], ["O", 0.9144, 0.464, 0.7787], ["N", 0.1548, 0.2287, 0.8469], ["N", 0.8586, 0.4479, 0.2424], ["O", 0.953, 0.7646, 0.7549], ["N", 0.7075, 0.0975, 0.6475], ["O", 0.2726, 0.9012, 0.3763], ["La", 0.7166, 0.8027, 0.4047], ["O", 0.7299, 0.2797, 0.8801], ["La", 0.4333, 0.8192, 0.2697], ["La", 0.3494, 0.5889, 0.8085], ["La", 0.838, 0.992, 0.2181], ["La", 0.2079, 0.5505, 0.2101], ["La", 0.204, 0.5662, 0.5667], ["La", 0.4192, 0.2722, 0.2579], ["O", 0.3328, 0.4029, 0.1441], ["N", 0.7737, 0.7165, 0.5702], ["O", 0.5227, 0.7833, 0.7264], ["La", 0.4757, 0.3386, 0.6016], ["O", 0.4743, 0.2094, 0.748], ["La", 0.4641, 0.5405, 0.0804], ["La", 0.603, 0.7744, 0.9154], ["O", 0.9259, 0.256, 0.5859], ["O", 0.009, 0.2711, 0.3557], ["O", 0.2788, 0.4795, 0.396], ["O", 0.8826, 0.1559, 0.0801], ["O", 0.142, 0.7647, 0.8825], ["O", 0.0663, 0.4433, 0.0622], ["La", 0.9507, 0.1003, 0.4684], ["La", 0.3368, 0.0672, 0.4796], ["O", 0.4828, 0.2226, 0.447], ["O", 0.0386, 0.4629, 0.528], ["O", 0.0164, 0.0017, 0.3031], ["O", 0.4091, 0.4231, 0.9136], ["O", 0.7798, 0.2188, 0.3602], ["N", 0.5474, 0.2087, 0.1295], ["La", 0.8737, 0.3872, 0.4299], ["O", 0.9278, 0.003, 0.8406], ["La", 0.2569, 0.7876, 0.0276], ["O", 0.0133, 0.9617, 0.5846], ["O", 0.4277, 0.5415, 0.605], ["La", 0.7681, 0.073, 0.9234], ["La", 0.0678, 0.3406, 0.7022], ["La", 0.414, 0.8088, 0.5811], ["O", 0.8096, 0.9229, 0.0474], ["La", 0.6899, 0.3368, 0.2008], ["O", 0.6634, 0.6042, 0.8369], ["O", 0.4213, 0.7038, 0.943], ["O", 0.2944, 0.9654, 0.6582], ["La", 0.0693, 0.5776, 0.9039], ["N", 0.3778, 0.6445, 0.2323], ["La", 0.9815, 0.3018, 0.1673], ["O", 0.075, 0.7152, 0.5416], ["La", 0.563, 0.0154, 0.7268], ["O", 0.109, 0.9448, 0.03], ["O", 0.2412, 0.5828, 0.0063], ["O", 0.5723, 0.0596, 0.9282], ["O", 0.6347, 0.4387, 0.0377], ["La", 0.1312, 0.8455, 0.6907], ["La", 0.6254, 0.6094, 0.6471], ["La", 0.781, 0.4847, 0.9218], ["La", 0.9523, 0.8349, 0.9423], ["O", 0.7098, 0.9068, 0.8153], ["La", 0.7664, 0.2804, 0.6891], ["O", 0.1428, 0.2039, 0.0985], ["O", 0.5442, 0.4379, 0.2644], ["O", 0.8684, 0.7922, 0.291], ["La", 0.9278, 0.6189, 0.6346], ["La", 0.2908, 0.1414, 0.7498], ["O", 0.2737, 0.7174, 0.6646], ["La", 0.4594, 0.5462, 0.3905]]}, "run_times": ["r²SCAN and HSE06 on the channel's crystal in our DFT code (4 atoms): 11 s on 16 vCPUs (Intel Xeon).", "melt, quench and vibrations of the glass with PET-MAD, 6 runs (92 atoms): 1,346 to 2,414 s each on 4 vCPUs (AMD EPYC).", "r²SCAN relaxation of the glass in our DFT code, 6 runs (92 atoms): 142 to 926 s each on 16 vCPUs (AMD EPYC, Intel Xeon).", "levels of the glass in our DFT code, once with HSE06 and twice with dielectric-dependent PBE0, 6 runs (92 atoms): 283 to 610 s each on 16 vCPUs (AMD EPYC, Intel Xeon).", "melt and quench of the insulator on the channel with PET-MAD, 10 runs (273 atoms): 630 to 2,252 s each on 16 vCPUs (AMD EPYC, Intel Xeon).", "r²SCAN relaxation of the stack in our DFT code, 10 runs (363 atoms): 687 to 2,094 s each on 16 vCPUs (AMD EPYC, Intel Xeon)."]}